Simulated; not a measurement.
{"formula": "Na2LiSnBr6", "space_group": "R3", "property": "magnetic ground state among collinear orders", "method": {"name": "r²SCAN+rVV10", "program": "dft", "known_error": "On insulators without a U in our tests, it told rightly whether a magnet has a net moment or is an antiferromagnet in 124 of 135, missed measured ordered moments by 0.4 μB on average, and gave an order to 9 of 22 that really have none. Its competing phases and elements may have used any of our builds. Put on one zero, their energies agreed within 0.13 meV per atom in nine of ten, but about one magnetic run in fifty ended in another state."}, "notes": ["The moments are spins alone, and a site's is that within a sphere whose radius is about 0.4 of its atom's shortest bond.", "A label such as Br1 counts that element's sites, in the structure's order.", "The values with spin–orbit coupling rest on a further run, with no atom moved and the spins started along c. All the others leave it out."], "caution": "Some of these results are doubtful; see the notes after them.", "values": {"magnetic_order": "antiferromagnetic", "kind_of_order_is_decided_in_this_method": true, "net_moment_μB_per_formula_unit": 0.0, "site_moments_μB": {"Sn": [0.24, -0.24], "Br1": [0.08, -0.08], "Br2": [0.09, -0.09]}, "with_spin_orbit": {"sizes_of_spin_moments_μB": {"Sn": 0.24}}, "without_it_on_the_same_k_points": {"sizes_of_spin_moments_μB": {"Sn": 0.24}}, "list_of_orders": [{"order": "the ground state's order (spins opposed in none of the Sn–Sn pairs at 6.99 Å and all at 7.98 Å)", "energy_meV_per_magnetic_atom": -1.8}, {"order": "spins opposed in 2/3 of the Sn–Sn pairs at 6.99 Å and 2/3 at 7.98 Å", "energy_meV_per_magnetic_atom": -1.3}, {"order": "spins opposed in 2/3 of the Sn–Sn pairs at 6.99 Å and 1/3 at 7.98 Å", "energy_meV_per_magnetic_atom": -0.7}, {"order": "parallel spins", "energy_meV_per_magnetic_atom": 0}]}, "structure": {"cell": {"a": 6.988, "c": 20.647}, "sites": [["Na", "3a", 0, 0, 0], ["Na", "3a", 0, 0, 0.4972], ["Li", "3a", 0, 0, 0.6697], ["Sn", "3a", 0, 0, 0.3221], ["Br", "9b", 0.0042, 0.3574, 0.0716], ["Br", "9b", 0.0073, 0.6688, 0.2508]], "relaxed_in": "r²SCAN+rVV10", "starting_structure": "a calculated one from the Alexandria database"}, "ground_state": {"method": "r²SCAN+rVV10", "program": "dft", "energy_above_hull_meV_per_atom": 63}, "notes_on_the_results": {"notes": ["By their coarse meshes of k-points, the list's energies can be several meV off.", "Spins are parallel out to 6.99 Å, and opposed in all of the Sn–Sn pairs at 7.98 Å and in all at 10.61 Å. The spins form alternating (001) layers, 6.9 Å apart. With its spins parallel, the net moment is 1.00 μB per formula unit, which counts the spin outside the spheres too.", "This is the lowest state found from five collinear starts. The list's distances and energies, per Sn, are from rougher runs with fewer k-points, on the structure relaxed from parallel spins. With the full k-points, and relaxed only where that promised a gain, this state lies 1.6 meV per Sn below parallel spins. Relaxing this order promised next to no gain, so its structure is the one to which the parallel start relaxed. The list leaves out the state without moments, which lies at +75.", "In r²SCAN+rVV10, a gap as narrow as this crystal's is often half the real one, or less.", "By the formula's charges, its Sn has a partly filled s shell, so in the real crystal those ions may split into two valences, and have no moments. In our tests the lowest forms of BaBiO₃, SrBiO₃ and BiO₂ had two Bi sites and no moments."]}}